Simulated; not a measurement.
{"formula": "BaAu2AsSe4", "space_group": "I222", "property": "optical response and colour of a metal", "method": {"name": "r²SCAN+rVV10", "program": "dft", "known_error": "In our tests on 21 metals, its reflectance near 633 nm missed the measured one by 4 percentage points in the median, but by 19 to 28 in copper, TiN and AuAl₂, and in an earlier test by 38 in VN."}, "notes": ["The spectrum is that of independent particles, without local fields or spin–orbit coupling. The free electrons' damping isn't calculated, but taken as 0.1 eV. The transitions between bands are smeared by 0.1 eV, and their lifetimes, which would smooth peaks and dips, are left out.", "A reflectance is a flat surface's at normal incidence, and the colour is that of its mirror reflection in daylight. They and ε are means over polarisations. The film is free-standing and has that mean ε, and the sunlight is AM1.5G. The sphere is far smaller than the wavelength, and a value for a range is a mean over photon energy. The dip is the lowest clear local minimum from 390 to 750 nm, and its place is only rough.", "r²SCAN+rVV10 puts the filled d bands of Au too high, so any transitions from them begin too low, in a true metal by some tenths of an eV.", "The lowest plasmon is taken as the first energy at which ε₁ rises through zero with an ε₂ under 2, or under 5 if that zero is sharp. The strongest peak of energy loss can lie far higher."], "values": {"unscreened_plasma_energy_of_free_electrons_eV": 1.7, "least_unscreened_plasma_energy_over_polarisations_eV": 1.42, "polarisation_of_plasmon_and_onset": "along b", "lowest_plasmon_eV": 0.54, "interband_onset_eV": 0.73, "width_of_clear_window_above_plasmon_eV": 0.18, "reflectance_percent": {"450 nm": 27, "550 nm": 31, "633 nm": 34, "650 nm": 35}, "permittivity_at_633_nm": {"ε1": 8.0, "ε2": 8.5}, "dip_in_reflectance": {"wavelength_nm": 430, "reflectance_percent": 27}, "interband_ε2": {"0.5 eV": 0.17, "0.75 eV": 0.78, "1 eV": 1.7, "1.25 eV": 5.3, "1.5 eV": 5.6, "2 eV": 8.5, "3 eV": 5.2, "5 eV": 6.6}, "colour_CIELAB": {"L*": 63, "a*": -1, "b*": 6, "C*": 6}, "sunlight_absorbed_by_an_opaque_piece_percent": 68, "daylight_through_a_10_nm_film_percent": 47, "width_of_hyperbolic_range_eV": 0.01, "absorption_of_a_small_sphere_in_water_um2_per_um3": {"400 to 700 nm": 11, "700 to 1350 nm": 2.8}, "mean_interband_ε2_from_800_to_2500_nm": 2.8}, "structure": {"cell": {"a": 6.583, "b": 7.983, "c": 8.393}, "sites": [["Ba", "2a", 0, 0, 0], ["Au", "4j", 0, 0.5, 0.1759], ["As", "2c", 0, 0, 0.5], ["Se", "8k", 0.2035, 0.1861, 0.3241]], "relaxed_in": "r²SCAN+rVV10", "starting_structure": "a calculated one from the Alexandria database"}, "ground_state": {"method": "r²SCAN+rVV10", "program": "dft", "energy_above_hull_meV_per_atom": 120, "magnetic_order": "none"}, "notes_on_the_results": {"notes": ["The free electrons' plasma energy is 1.70 eV (1.6 along a, 2.0 along b and 1.4 along c). The plasmon is given for light polarised along b, where the crystal conducts best. With the transitions between bands, the lowest plasmon lies at 0.54 eV, where that polarisation's ε₁ rises through zero and ε₂, with the free electrons' part, is 2.8. With such a loss a zero counts only if its width is under a fifth of its energy, and this one's width is 0.11 eV, which depends on the assumed damping. By axis, the lowest plasmons are: none under 8 eV (a zero at 0.44 eV is too damped) along a, 0.54 eV along b and none under 8 eV (a zero at 0.42 eV is too damped) along c.", "Up to 8 eV, the mean ε₂ of the transitions between bands has local peaks of 10 at 1.8 eV, 12 at 4.1 eV and 8.3 at 5.4 eV. For light polarised along b, the ε₂ of the transitions between bands first reaches 1 at 0.73 eV. It stays under 1 from the plasmon up to 0.73 eV, which is a clear window of 0.18 eV.", "At 633 nm, depending on the polarisation, it reflects 36% along a, 37% along b and 29% along c, a contrast of 8 points.", "Between 0.5 and 5 eV, a small sphere of it in water absorbs with its most prominent peak at 2.56 eV, where its cross-section for each volume is 16 μm² per μm³ and ε is 2.6 + 7.6i for the polarisation that absorbs most. By 5 eV that cross-section has risen further, to 44. The sphere's plasmon needs ε₁ near −3.5 and a small ε₂.", "From 5.41 eV to 6.42 eV, ε₁ is negative for one polarisation and positive for another, and that is the widest of several such stretches. But to count as hyperbolic it has to be larger in size than ε₂ in both, and no such range is 0.05 eV wide. Within that stretch it comes nearest at 6.14 eV, where ε is −1.7 + 7.3i along a, 0.35 + 6.4i along b and 2.2 + 9.0i along c."]}, "run_times": {"this_property": ["r²SCAN+rVV10 single point with independent-particle optics (8 atoms, 320 k-points, 80-point k-mesh for the optics, 130 bands, k·p interpolation between the k-points): 2.0 min on 4 vCPUs (Intel Xeon)."]}}